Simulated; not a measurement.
{"formula": "YMg5In6", "space_group": "Immm", "property": "electric field gradients and quadrupole couplings", "method": {"name": "r²SCAN", "program": "dft", "known_error": "In our tests on 74 crystals, 83 quadrupole couplings of various elements lay typically 10% from the measured ones, and within 25% four times in five, though small ones can be far off."}, "notes": ["The gradients are for atoms at rest. Vzz is the tensor's principal value of largest size. A coupling is the size of eQVzz/h, for the isotope's tabulated quadrupole moment Q (Stone, IAEA, INDC(NDS)-0833, 2021). A site's number counts its element's sites in the structure's order.", "Spin–orbit coupling is left out, which can move the gradients at and beside In. In our tests it moved some heavy elements' by next to nothing, and Bi's in Bi₂Se₃ by over half."], "caution": "Some of these results are doubtful; see the notes after them.", "values": {"sites": {"Y": {"Vzz_1e21_V_per_m2": 1.04, "asymmetry": 0.99}, "Mg1": {"Vzz_1e21_V_per_m2": -0.38, "asymmetry": 0.16, "isotope": "25Mg", "quadrupole_coupling_size_MHz": 1.82, "highest_NQR_line_MHz": 0.544}, "Mg2": {"Vzz_1e21_V_per_m2": 0.2, "asymmetry": 0.08, "isotope": "25Mg", "quadrupole_coupling_size_MHz": 0.96, "highest_NQR_line_MHz": 0.288}, "Mg3": {"Vzz_1e21_V_per_m2": 0.46, "asymmetry": 0.55, "isotope": "25Mg", "quadrupole_coupling_size_MHz": 2.23, "highest_NQR_line_MHz": 0.634}, "In1": {"Vzz_1e21_V_per_m2": 8.8, "asymmetry": 0.77, "Vzz_axis": "along c", "isotope": "115In", "quadrupole_coupling_size_MHz": 164, "highest_NQR_line_MHz": 26.0}, "In2": {"Vzz_1e21_V_per_m2": -8.91, "asymmetry": 0.01, "Vzz_axis": "at 14° to its shortest bond (to Mg)", "isotope": "115In", "quadrupole_coupling_size_MHz": 166, "highest_NQR_line_MHz": 27.7}}}, "structure": {"cell": {"a": 4.573, "b": 8.754, "c": 13.934}, "sites": [["Y", "2a", 0, 0, 0], ["Mg", "2d", 0.5, 0, 0.5], ["Mg", "4i", 0, 0, 0.332], ["Mg", "4j", 0.5, 0, 0.1727], ["In", "4h", 0, 0.2451, 0.5], ["In", "8l", 0, 0.2505, 0.1696]], "relaxed_in": "r²SCAN", "starting_structure": "a calculated one from the Alexandria database"}, "ground_state": {"method": "r²SCAN", "program": "dft", "energy_above_hull_meV_per_atom": 29, "magnetic_order": "none"}, "notes_on_the_results": {"notes": ["By Löwdin's projections, In1's p orbital along the axis of Vzz holds 0.74 electrons, and the two across it 0.94 each on average; In2's p orbital along the axis of Vzz holds 1.06 electrons, and the two across it 0.85 each on average. These counts move charge from anions to cations, so they compare only between sites with like neighbours, and to about 0.03 electron. In our tests such counts followed large changes of a gradient, but not always those of about 10%.", "At Y, Mg1, Mg2 and Mg3, a coarser mesh of k-points may change the gradient by up to a quarter, or by 0.04 × 10²¹ V/m² where it is small.", "Where the asymmetry is near 1, Vzz's sign and axis say little."]}, "run_times": {"this_property": ["r²SCAN single point with electric field gradients, 2 runs (12 atoms): 10 s (324 k-points) and 14 s (675 k-points) on 16 vCPUs (AMD EPYC).", "r²SCAN single point (12 atoms, 324 k-points): 13 s on 16 vCPUs (AMD EPYC).", "Together these used 9.9 vCPU-minutes."]}}